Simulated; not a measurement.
{"formula": "SiB6", "space_group": "Pm-3m", "property": "relaxed structure and ground state", "method": {"name": "RPBE", "program": "dft", "in_general": "The crystal is relaxed with density functional theory in a plane-wave PAW code, using RPBE, a GGA functional, with spin. DFT starts from a learned potential's guess (PET-MAD or PET-OMat) where that lies near the starting structure, and from the starting structure too where the guess goes far. A few collinear magnetic orders are tried wherever a moment survives, and the relaxation keeps the starting symmetry unless such an order lowers it. All this is at 0 K, for perfectly ordered crystals, without zero-point energy, spin–orbit coupling, a Hubbard U or long-range dispersion forces."}, "caution": "Some of these results are doubtful; see the notes after them.", "values": {"volume_Å3_per_atom": 10.26, "density_g_per_cm3": 2.15, "formation_energy_eV_per_atom": 0.451, "band_gap_eV": 0.0, "magnetic_order": "none"}, "structure": {"cell": {"a": 4.157}, "sites": [["Si", "1a", 0, 0, 0], ["B", "6f", 0.2001, 0.5, 0.5]], "relaxed_in": "RPBE", "starting_structure": "a calculated one from the Materials Project", "before_relaxation": {"space_group": "Pm-3m", "cell": {"a": 4.134}, "sites": [["Si", "1a", 0, 0, 0], ["B", "6f", 0.2, 0.5, 0.5]]}}, "notes_on_the_results": {"notes": ["Relaxed SiB₆: space group Pm-3m, 7 atoms in the primitive cell, 10.26 Å³ per atom, 2.15 g/cm³", "Neighbours: Si has 24 B at 3.06 Å. B has 5 B (1 at 1.66 and 4 at 1.76 Å).", "Formation energy: 0.451 eV per atom, from Si (space group Fd-3m) and α-rhombohedral B (space group R-3m).", "Magnetism: no moments survive from a start with parallel spins.", "Band gap (RPBE): none, or under 0.05 eV, as the valence and conduction bands touch or nearly do. They are at most 0.04 eV apart, and the search goes no further. The density of states at the Fermi level, averaged over about 0.1 eV, is 0.02 per eV per atom."], "on_the_method": {"caveats": ["This cubic structure comes from an early report, and calculations find it mechanically unstable. Real SiB₆ is a far larger, disordered orthorhombic crystal."]}}, "run_times": {"this_calculation": ["The learned potential PET-MAD, first guess at the structure, which DFT may not use (7 atoms): 17 s on 4 vCPUs (AMD EPYC).", "RPBE single point, 3 runs (7 atoms): from 5 s (500 k-points, spin-polarised, light settings) to 6 s (128 k-points, spin-polarised) on 4 vCPUs (Intel Xeon), summing to 16 s.", "RPBE relaxation, 3 runs (7 atoms): from 5 s (500 k-points, 4 steps) to 8 s (1,372 k-points, 4 steps) on 4 vCPUs (Intel Xeon), summing to 20 s.", "RPBE single point with band energies, 3 runs (7 atoms, 686 k-points): from 4 s (bands at 8 k-points) to 10 s (bands at 345 k-points) on 4 vCPUs (Intel Xeon), summing to 22 s.", "Together these used 5.0 vCPU-minutes."]}}